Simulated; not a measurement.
{"formula": "Hf6Fe5Ga", "space_group": "Immm", "property": "magnetic ground state among collinear orders", "method": {"name": "r²SCAN", "program": "dft", "known_error": "On metals of V to Ni other than oxides and halides in our tests, it told rightly whether a magnet has a net moment or is an antiferromagnet in 82 of 96, made strong magnets' net moments 14% too large on average, and gave moments to 13 of 22 that have no magnetic order. Its competing phases and elements may have used any of our builds. Put on one zero, their energies agreed within 0.13 meV per atom in nine of ten, but about one magnetic run in fifty ended in another state."}, "notes": ["The moments are spins alone, and a site's is that within a sphere whose radius is about 0.4 of its atom's shortest bond.", "A label such as Hf1 counts that element's sites, in the structure's order.", "The values with spin–orbit coupling rest on a further run, with no atom moved and the spins started along c. All the others leave it out.", "r²SCAN puts the magnetic metals Cr, Fe and Co too low in energy beside many of their compounds, so one that has been made can seem unstable, most of all where that element is among its competing phases.", "Plain r²SCAN's moments in the antiferromagnetic metals that we tested were about right where the measured ones are large, but 1 to 2 μB too high where those are about 2 μB or less. Plain r²SCAN also gives moments, small or large, to many metals that have no magnetic order."], "caution": "Some of these results are doubtful; see the notes after them.", "structure": {"cell": {"a": 4.516, "b": 6.319, "c": 13.524}, "sites": [["Hf", "4g", 0, 0.2395, 0], ["Hf", "8l", 0, 0.2548, 0.3296], ["Fe", "2b", 0, 0.5, 0.5], ["Fe", "4i", 0, 0, 0.168], ["Fe", "4j", 0.5, 0, 0.3387], ["Ga", "2c", 0.5, 0.5, 0]], "relaxed_in": "r²SCAN", "starting_structure": "a calculated one from the Alexandria database"}, "values": {"magnetic_order": "antiferromagnetic", "kind_of_order_is_decided_in_this_method": false, "net_moment_μB_per_formula_unit": 0.0, "site_moments_μB": {"Hf1": [0.08, -0.08], "Hf2": [0.04, -0.04], "Fe1": [1.5, -1.5], "Fe2": [1.32, -1.32], "Fe3": [1.41, -1.41], "Ga": [0.03, -0.03]}, "with_spin_orbit": {"sizes_of_spin_moments_μB": {"Fe": {"from": 1.32, "to": 1.54}}}, "without_it_on_the_same_k_points": {"sizes_of_spin_moments_μB": {"Fe": {"from": 1.31, "to": 1.53}}}, "list_of_orders": [{"order": "parallel spins", "energy_meV_per_magnetic_atom": 0}, {"order": "the ground state's order (spins opposed in none of the Fe1–Fe2 pairs at 3.19 Å, all of the Fe2–Fe3 pairs at 3.20 Å and none at 3.22 Å)", "energy_meV_per_magnetic_atom": 1.7}, {"order": "spins opposed in none of the Fe1–Fe2 pairs at 3.19 Å, half of the Fe2–Fe3 pairs at 3.20 Å and none at 3.22 Å", "energy_meV_per_magnetic_atom": 5.5}, {"order": "spins opposed in all of the Fe1–Fe2 pairs at 3.19 Å, none of the Fe2–Fe3 pairs at 3.20 Å and none at 3.22 Å", "energy_meV_per_magnetic_atom": 37}]}, "ground_state": {"method": "r²SCAN", "program": "dft", "energy_above_hull_meV_per_atom": 104}, "notes_on_the_results": {"notes": ["By their coarse meshes of k-points, the list's energies can be several meV off.", "The magnetic order is undecided, since the lowest states are too close to rank with confidence. One of them has a net moment of 3.0 μB per formula unit, and the values are for another. Spins are opposed in all of the Fe2–Fe3 pairs at 3.16 Å and in none of the Fe1–Fe2 pairs at 3.20 Å. The spins form alternating (010) layers, 3.2 Å apart.", "This is the lowest state found from 33 collinear starts. The list's distances and energies, per Fe, are from rougher runs with fewer k-points, on the structure relaxed from parallel spins. With the two compared states relaxed and with the full k-points, this state lies 0.4 meV per Fe below parallel spins. The list leaves out further states, from +12.9 up."]}}